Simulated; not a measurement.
{"formula": "LaFe6Si6", "space_group": "P6/mmm", "property": "magnetic ground state among collinear orders", "method": {"name": "r²SCAN", "program": "dft", "known_error": "On metals of V to Ni other than oxides and halides in our tests, it told rightly whether a magnet has a net moment or is an antiferromagnet in 82 of 96, made strong magnets' net moments 14% too large on average, and gave moments to 13 of 22 that have no magnetic order. Its competing phases and elements may have used any of our builds. Put on one zero, their energies agreed within 0.13 meV per atom in nine of ten, but about one magnetic run in fifty ended in another state."}, "notes": ["The moments are spins alone, and a site's is that within a sphere whose radius is about 0.4 of its atom's shortest bond.", "A label such as Si3 counts that element's sites, in the structure's order.", "r²SCAN puts the magnetic metals Cr, Fe and Co too low in energy beside many of their compounds, so one that has been made can seem unstable, most of all where that element is among its competing phases.", "Plain r²SCAN's moments in the antiferromagnetic metals that we tested were about right where the measured ones are large, but 1 to 2 μB too high where those are about 2 μB or less. Plain r²SCAN also gives moments, small or large, to many metals that have no magnetic order."], "caution": "Some of these results are doubtful; see the notes after them.", "structure": {"cell": {"a": 5.041, "c": 8.015}, "sites": [["La", "1a", 0, 0, 0], ["Fe", "6i", 0.5, 0, 0.2552], ["Si", "2c", "1/3", "2/3", 0], ["Si", "2d", "1/3", "2/3", 0.5], ["Si", "2e", 0, 0, 0.355]], "relaxed_in": "r²SCAN", "starting_structure": "a guess, made by putting other elements into a known structure and scaling its cell"}, "values": {"magnetic_order": "antiferromagnetic", "kind_of_order_is_decided_in_this_method": true, "net_moment_μB_per_formula_unit": 0.0, "site_moments_μB": {"Fe": [2.39, -2.39], "Si3": [0.05, -0.05]}, "list_of_orders": [{"order": "the ground state's order (spins opposed in none of the Fe–Fe pairs at 2.52 Å, all at 3.95 Å and all at 4.09 Å)", "energy_meV_per_magnetic_atom": -33}, {"order": "spins opposed in none of the Fe–Fe pairs at 2.52 Å, none at 3.95 Å and all at 4.09 Å", "energy_meV_per_magnetic_atom": -16.1}, {"order": "spins opposed in none of the Fe–Fe pairs at 2.52 Å, all at 3.95 Å and none at 4.09 Å", "energy_meV_per_magnetic_atom": -3.0}, {"order": "parallel spins", "energy_meV_per_magnetic_atom": 0}]}, "ground_state": {"method": "r²SCAN", "program": "dft", "energy_above_hull_meV_per_atom": 126}, "notes_on_the_results": {"notes": ["By their coarse meshes of k-points, the list's energies can be several meV off.", "Spins are parallel out to 2.52 Å, and opposed in all of the Fe–Fe pairs at 3.92 Å and in all at 4.09 Å. The spins form alternating (001) layers, 3.9 to 4.1 Å apart.", "This is the lowest state found from 19 collinear starts. The list's distances and energies, per Fe, are from rougher runs with fewer k-points, on the structure relaxed from parallel spins. With the two compared states relaxed and with the full k-points, this state lies 37 meV per Fe below parallel spins. The list leaves out further states, from +106 up."]}}